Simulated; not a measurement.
{"material": "SrCu2As2", "space_group": "I4/mmm (139)", "method": "Plane-wave PAW DFT in our DFT code, on a perfect, fully ordered crystal, which may really be disordered, or stable only at another pressure or temperature. The main method, r²SCAN, relaxed it at 0 K within its space group, and searched its primitive cell for a lower electronic or magnetic state. Its Fermi surface is in r²SCAN, PBEsol, LAK (the meta-GGA of Lebeda, Aschebrock and Kümmel), HSE06 and r²SCAN with spin–orbit coupling, all from that structure and any moments, with no further search. Spin–orbit coupling is left out unless it's named. The interpolated bands were cut into sheets at a row of energies, for a thermal mean at 295 K, and Chambers's formula was summed over the electrons' semiclassical orbits on them, without magnetic breakdown. Except in any section on phonons, the scattering isn't calculated. Every state is assumed to have either the same mean free path λ or the same relaxation time, whose size then cancels from the weak-field Hall coefficient.", "definitions": "The Hall tensor R is that of E = (R B) × J, and is negative for electrons. Its mean is a third of its trace. The Hall density is 1/|eR|, from that mean, and counts the carriers only for a single round pocket. ρλ is the resistivity times an equal path, and its mean is that of the mean conductivity. The Hall mobility is the size of the mean R over the mean resistivity, so in an anisotropic metal it mixes directions. It's left out where the anisotropy is extreme, or puts it above the mobility for every choice of axes. The ballistic conductance is per area of the named plane. x lies along a, y in the plane of a and b, and z at right angles to both.", "tests": "Our tests, as shares of a Hall tensor's largest component (or of 0.5e-10 m³/C, if that is more), for assumed scattering: in the main method, finer meshes and sheets moved about 4,000 metals' tensors at 0 K by a median 0.3%, about one in 100 by over 10%, and the worst by 56%. Our own sum over the triangles stands in for the orbits where the usual sheets failed, where ρλ differs over tenfold between directions, or where the tensors at 0 and 295 K lie very far apart. In PBEsol, VASP with BoltzTraP2 repeated 131 cells of up to 8 atoms within a median 2.5% for equal paths and 5% for equal times, though a tenth were over about 20% off, and the worst 73%. The finer settings moved the mean transverse magnetoresistance at 100 T nm by a median 0.3% of itself and up to 20%, where it's over 0.001%. HSE06's k-mesh is twice as coarse as the others', and neither it nor the phonons' meshes were tested.", "lab_check": "Our Hall coefficients missed their lab check, which was fixed beforehand for equal paths. In 15 nonmagnetic compounds at room temperature, two of them silicides and none an aluminide, the main method's differed from the measured ones by a median 59%, with one sign wrong, and 5 of 14 elements' signs were wrong too. For equal times the compounds' differed by 57%, with no sign wrong. With the phonons' own scattering they differed by 39%, with no sign wrong, in the 14 that gave a value. Most of the measurements are of films or were read off figures, and three doubtful ones were left out. Other studies of three of our worst misses, which we looked for only afterwards, differ from those used by up to tenfold and lie nearer to ours, so these figures may overstate our errors up to twofold.", "series": ["Crystals in I4/mmm with 2 As, 1 Sr and 2 X in the primitive cell: Hall coefficients", "Crystals in I4/mmm with 2 Cu, 1 Sr and 2 X in the primitive cell: Hall coefficients"], "with_the_phonons'_scattering": "Its phonons weren't calculated, so its stability is unchecked too.", "Hall_coefficient_at_295_K_for_assumed_scattering_1e-10_m3_C": {"r²SCAN": {"equal_mean_free_paths": {"field along a": 5.51, "field along c": 0.309, "mean": 3.78}, "equal_relaxation_times": {"field along a": 7.72, "field along c": 1.29, "mean": 5.57}}, "PBEsol": {"equal_mean_free_paths": {"field along a": 2.23, "field along c": 1.49, "mean": 1.98}, "equal_relaxation_times": {"field along a": 5.59, "field along c": 1.85, "mean": 4.34}}, "LAK": {"equal_mean_free_paths": {"field along a": 6.25, "field along c": -0.102, "mean": 4.13}, "equal_relaxation_times": {"field along a": 8.41, "field along c": 1.33, "mean": 6.05}}, "HSE06": {"equal_mean_free_paths": {"field along a": 8.97, "field along c": -1.43, "mean": 5.51}, "equal_relaxation_times": {"field along a": 11.7, "field along c": 1.16, "mean": 8.2}}, "r²SCAN with spin–orbit coupling": {"equal_mean_free_paths": {"field along a": 5.43, "field along c": 0.293, "mean": 3.72}, "equal_relaxation_times": {"field along a": 7.68, "field along c": 0.977, "mean": 5.45}}}, "its_mean_for_equal_paths": {"sign": "All 5 methods with a value have it positive, though they share that assumption.", "range_across_methods_1e-10_m3_C": 3.53, "as_percent_of_their_mean_size": 92.0}, "from_that_mean": {"r²SCAN": {"sign": "as of holes", "Hall_density_1e22_per_cm3": 1.65, "Hall_density_per_atom": 0.314, "Hall_mobility_for_each_nm_of_path_cm2_V_s": 1.95}, "PBEsol": {"sign": "as of holes", "Hall_density_1e22_per_cm3": 3.15, "Hall_density_per_atom": 0.597, "Hall_mobility_for_each_nm_of_path_cm2_V_s": 1.2}, "LAK": {"sign": "as of holes", "Hall_density_1e22_per_cm3": 1.51, "Hall_density_per_atom": 0.287, "Hall_mobility_for_each_nm_of_path_cm2_V_s": 2.03}, "HSE06": {"sign": "as of holes", "Hall_density_1e22_per_cm3": 1.13, "Hall_density_per_atom": 0.215, "Hall_mobility_for_each_nm_of_path_cm2_V_s": 2.31}, "r²SCAN with spin–orbit coupling": {"sign": "as of holes", "Hall_density_1e22_per_cm3": 1.68, "Hall_density_per_atom": 0.319, "Hall_mobility_for_each_nm_of_path_cm2_V_s": 1.91}}, "by_band_in_r²SCAN_for_equal_paths": {"about": "The bands near the Fermi level, upwards in energy, but for those with next to no part. Two that a screw axis sticks together on a face of the zone count as one.", "bands": [{"percent_of_the_conductivity": 9.9, "part_of_the_mean_Hall_coefficient_1e-10_m3_C": 1.96}, {"percent_of_the_conductivity": 49.5, "part_of_the_mean_Hall_coefficient_1e-10_m3_C": 3.39}, {"percent_of_the_conductivity": 40.7, "part_of_the_mean_Hall_coefficient_1e-10_m3_C": -1.57}]}, "magnetoresistance": {"about": "The rise of the resistivity in a field, in % and to no finer than 0.001, for equal paths. It depends only on the field times the path. A mean is over fields and currents along x, y and z. These values have no lab check.", "transverse_mean": {"r²SCAN": {"100 T nm": 1.0, "1000 T nm": 30.0}, "PBEsol": {"100 T nm": 1.6, "1000 T nm": 39.0}, "LAK": {"100 T nm": 0.89, "1000 T nm": 28.0}, "HSE06": {"100 T nm": 0.8, "1000 T nm": 27.0}, "r²SCAN with spin–orbit coupling": {"100 T nm": 0.92, "1000 T nm": 30.0}}, "longitudinal_mean": {"r²SCAN": {"100 T nm": 0.3, "1000 T nm": 7.8}, "PBEsol": {"100 T nm": 0.56, "1000 T nm": 10.0}, "LAK": {"100 T nm": 0.27, "1000 T nm": 7.3}, "HSE06": {"100 T nm": 0.26, "1000 T nm": 7.5}, "r²SCAN with spin–orbit coupling": {"100 T nm": 0.25, "1000 T nm": 7.4}}, "in_r²SCAN_at_100_T_nm": {"field along x": {"current along x": 0.27, "current along y": 0.68, "current along z": 1.4}, "field along y": {"current along x": 0.68, "current along y": 0.27, "current along z": 1.4}, "field along z": {"current along x": 0.91, "current along y": 0.91, "current along z": 0.37}}}, "Fermi_surface": {"r²SCAN": {"rho_lambda_1e-16_ohm_m2": {"along a": 17.6, "along c": 24.2, "mean": 19.4}, "mean_speed_1e5_m_s": 5.84, "ballistic_conductance_1e15_S_m2": {"(001)": 0.339, "(100)": 0.412, "(110)": 0.412, "(101)": 0.399, "(111)": 0.409}}, "PBEsol": {"rho_lambda_1e-16_ohm_m2": {"along a": 15.8, "along c": 18.3, "mean": 16.6}, "mean_speed_1e5_m_s": 5.63, "ballistic_conductance_1e15_S_m2": {"(001)": 0.426, "(100)": 0.464, "(110)": 0.466, "(101)": 0.457, "(111)": 0.467}}, "LAK": {"rho_lambda_1e-16_ohm_m2": {"along a": 18.6, "along c": 25.1, "mean": 20.3}, "mean_speed_1e5_m_s": 5.83, "ballistic_conductance_1e15_S_m2": {"(001)": 0.324, "(100)": 0.392, "(110)": 0.391, "(101)": 0.38, "(111)": 0.388}}, "HSE06": {"rho_lambda_1e-16_ohm_m2": {"along a": 21.2, "along c": 31.8, "mean": 23.8}, "mean_speed_1e5_m_s": 6.46, "ballistic_conductance_1e15_S_m2": {"(001)": 0.264, "(100)": 0.336, "(110)": 0.341, "(101)": 0.326, "(111)": 0.337}}, "r²SCAN with spin–orbit coupling": {"rho_lambda_1e-16_ohm_m2": {"along a": 17.7, "along c": 24.4, "mean": 19.4}, "mean_speed_1e5_m_s": 5.79, "ballistic_conductance_1e15_S_m2": {"(001)": 0.337, "(100)": 0.412, "(110)": 0.409, "(101)": 0.399, "(111)": 0.407}}}, "at_0_K": {"Hall_coefficient_1e-10_m3_C": {"r²SCAN": {"equal_mean_free_paths": {"field along a": 6.06, "field along c": 0.211, "mean": 4.11}, "equal_relaxation_times": {"field along a": 7.93, "field along c": 1.28, "mean": 5.71}}}, "largest_change_of_a_component_with_finer_meshes_and_sheets_in_r²SCAN": {"equal_mean_free_paths": {"1e-10_m3_C": 0.005, "percent_of_the_largest_component": 0.1}, "equal_relaxation_times": {"1e-10_m3_C": 0.009, "percent_of_the_largest_component": 0.1}}}, "copper_calculated_likewise": {"Hall_coefficient_at_295_K_1e-10_m3_C": {"with_the_phonons'_scattering": {"r²SCAN": -0.399, "PBEsol": -0.389, "RPBE": -0.477}, "equal_mean_free_paths": {"r²SCAN": -0.357, "PBEsol": -0.358, "LAK": -0.35, "HSE06": -0.375}, "equal_relaxation_times": {"r²SCAN": -0.452, "PBEsol": -0.453, "LAK": -0.444, "HSE06": -0.472}}, "transverse_magnetoresistance_at_100_T_nm_percent": {"r²SCAN": 0.027, "PBEsol": 0.027, "LAK": 0.027, "HSE06": 0.028}}, "structure_in_r²SCAN": {"conventional_cell": {"lengths_A": [4.1735, 4.1735, 10.8972], "angles_deg": [90.0, 90.0, 90.0]}, "primitive_vectors_A": [[-2.0868, 2.0868, 5.4486], [2.0868, -2.0868, 5.4486], [2.0868, 2.0868, -5.4486]], "fractional_sites": [["Sr", 0.0, 0.0, 0.0], ["Cu", 0.75, 0.25, 0.5], ["Cu", 0.25, 0.75, 0.5], ["As", 0.3698, 0.3698, 0.0], ["As", 0.6302, 0.6302, 0.0]]}, "run_times": ["r²SCAN relaxation of the crystal, with a search for lower electronic states, in our DFT code (5 atoms): 695 s on 32 vCPUs (Intel Xeon).", "r²SCAN Fermi sheets at 295 K, with their orbits in a magnetic field, in our DFT code (5 atoms): 110 s on 16 vCPUs (Intel Xeon).", "r²SCAN Fermi sheets at 0 K, with their orbits in a magnetic field, in our DFT code, 2 runs (5 atoms): 37 to 58 s each on 16 vCPUs (AMD EPYC, Intel Xeon).", "PBEsol Fermi sheets at 295 K, with their orbits in a magnetic field, in our DFT code (5 atoms): 132 s on 16 vCPUs (Intel Xeon).", "LAK Fermi sheets at 295 K, with their orbits in a magnetic field, in our DFT code (5 atoms): 58 s on 16 vCPUs (AMD EPYC).", "HSE06 Fermi sheets at 295 K, with their orbits in a magnetic field, in our DFT code (5 atoms): 110 s on 16 vCPUs (Intel Xeon).", "r²SCAN with spin–orbit coupling Fermi sheets at 295 K, with their orbits in a magnetic field, in our DFT code (5 atoms): 92 s on 16 vCPUs (AMD EPYC)."]}